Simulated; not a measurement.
{"formula": "Sr4RhGa", "space_group": "C2/c", "property": "magnetic ground state among collinear orders", "method": {"name": "r²SCAN", "program": "dft", "known_error": "On metals with no moment on V to Ni or in an f shell in our tests, it told rightly whether a magnet has a net moment or is an antiferromagnet in 4 of 7, gave moments to 7 of 18 that have no magnetic order, and made weak magnets' moments several times too large. Its competing phases and elements may have used any of our builds. Put on one zero, their energies agreed within 0.13 meV per atom in nine of ten, but about one magnetic run in fifty ended in another state."}, "notes": ["The moments are spins alone, and a site's is that within a sphere whose radius is about 0.4 of its atom's shortest bond.", "The polarisation is averaged over about 0.1 eV."], "caution": "Some of these results are doubtful; see the notes after them.", "values": {"magnetic_order": "ferromagnetic", "kind_of_order_is_decided_in_this_method": false, "net_moment_μB_per_formula_unit": 0.07, "magnetisation_T": 0.004, "site_moments_μB": {"Ga": -0.07}, "spin_polarisation_at_fermi_level_percent": 28, "list_of_orders": [{"order": "weak moments", "energy_meV_per_magnetic_atom": 0}, {"order": "no moments", "energy_meV_per_magnetic_atom": 1.9}]}, "structure": {"cell": {"a": 9.795, "b": 14.404, "c": 6.792, "beta": 119.3}, "sites": [["Sr", "8f", 0.1187, 0.1703, 0.0799], ["Sr", "8f", 0.2101, 0.4373, 0.2927], ["Rh", "4e", 0, 0.0023, 0.25], ["Ga", "4e", 0, 0.6351, 0.25]], "relaxed_in": "r²SCAN", "starting_structure": "a calculated one from the Alexandria database"}, "ground_state": {"method": "r²SCAN", "program": "dft", "energy_above_hull_meV_per_atom": 92}, "notes_on_the_results": {"notes": ["By their coarse meshes of k-points, the list's energies can be several meV off.", "The magnetic order is undecided, since the lowest states are too close to rank with confidence. The values are for one of them. DFT often gives a metal weak moments that the real one lacks, so this one's may not be real.", "No state is clearly lower than this one, of those found from seven collinear starts. The list's distances and energies, per Ga, are from rougher runs with fewer k-points, on the structure relaxed from parallel spins. With the full k-points, and relaxed only where that promised a gain, the best other state, which has no moments, lies 1.6 meV per Ga higher. One rougher run, whose opposed spins are slight within the atomic spheres, ended 1.2 meV per Ga above parallel spins, and isn't counted among the other states."]}}